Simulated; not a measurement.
{"formula": "Hf6Fe5Co", "space_group": "Immm", "property": "magnetic ground state among collinear orders", "method": {"name": "r²SCAN", "program": "dft", "known_error": "On metals of V to Ni other than oxides and halides in our tests, it told rightly whether a magnet has a net moment or is an antiferromagnet in 82 of 96, made strong magnets' net moments 14% too large on average, and gave moments to 13 of 22 that have no magnetic order. Its competing phases and elements may have used any of our builds. Put on one zero, their energies agreed within 0.13 meV per atom in nine of ten, but about one magnetic run in fifty ended in another state."}, "notes": ["The moments are spins alone, and a site's is that within a sphere whose radius is about 0.4 of its atom's shortest bond.", "A label such as Fe1 counts that element's sites, in the structure's order.", "The values with spin–orbit coupling rest on a further run, with no atom moved and the spins started along c. All the others leave it out.", "r²SCAN puts the magnetic metals Cr, Fe and Co too low in energy beside many of their compounds, so one that has been made can seem unstable, most of all where that element is among its competing phases.", "Plain r²SCAN's moments in the antiferromagnetic metals that we tested were about right where the measured ones are large, but 1 to 2 μB too high where those are about 2 μB or less. Plain r²SCAN also gives moments, small or large, to many metals that have no magnetic order."], "caution": "Some of these results are doubtful; see the notes after them.", "values": {"magnetic_order": "antiferromagnetic", "kind_of_order_is_decided_in_this_method": true, "net_moment_μB_per_formula_unit": 0.0, "site_moments_μB": {"Fe1": [1.0, -1.0], "Fe2": [1.05, -1.05], "Fe3": [1.1, -1.1], "Co": [1.31, -1.31]}, "with_spin_orbit": {"sizes_of_spin_moments_μB": {"Fe": 1.07, "Co": 1.31}}, "without_it_on_the_same_k_points": {"sizes_of_spin_moments_μB": {"Fe": 1.08, "Co": 1.31}}, "list_of_orders": [{"order": "the ground state's order (spins opposed in all of the Co–Fe1 pairs at 3.13 Å, all of the Fe2–Fe3 pairs at 3.13 Å, none of the Fe1–Fe2 pairs at 3.13 Å, none of the Fe2–Fe3 pairs at 3.14 Å, all of the Co–Fe2 pairs at 4.43 Å, 4/5 of the Fe1–Fe3 pairs at 4.43 Å and none of the Co–Fe2 pairs at 4.45 Å)", "energy_meV_per_magnetic_atom": -21}, {"order": "spins opposed in none of the Co–Fe1 pairs at 3.13 Å, none of the Fe2–Fe3 pairs at 3.13 Å, half of the Fe1–Fe2 pairs at 3.13 Å, half of the Fe2–Fe3 pairs at 3.14 Å, half of the Co–Fe2 pairs at 4.43 Å, 3/5 of the Fe1–Fe3 pairs at 4.43 Å and all of the Co–Fe2 pairs at 4.45 Å", "energy_meV_per_magnetic_atom": -13.3}, {"order": "parallel spins (0.7 μB on Fe)", "energy_meV_per_magnetic_atom": 0}, {"order": "Co opposed to Fe (spins opposed in all of the Co–Fe1 pairs at 3.13 Å, none of the Fe2–Fe3 pairs at 3.13 Å, none of the Fe1–Fe2 pairs at 3.13 Å, none of the Fe2–Fe3 pairs at 3.14 Å, all of the Co–Fe2 pairs at 4.43 Å, none of the Fe1–Fe3 pairs at 4.43 Å and all of the Co–Fe2 pairs at 4.45 Å) (0.6 to 0.9 μB on Fe and 0.7 μB on Co)", "energy_meV_per_magnetic_atom": 52}]}, "structure": {"cell": {"a": 4.463, "b": 6.218, "c": 13.394}, "sites": [["Hf", "4g", 0, 0.2483, 0], ["Hf", "8l", 0, 0.2507, 0.3325], ["Fe", "2b", 0, 0.5, 0.5], ["Fe", "4i", 0, 0, 0.1657], ["Fe", "4j", 0.5, 0, 0.3328], ["Co", "2c", 0.5, 0.5, 0]], "relaxed_in": "r²SCAN", "starting_structure": "a calculated one from the Alexandria database"}, "ground_state": {"method": "r²SCAN", "program": "dft", "energy_above_hull_meV_per_atom": 48}, "notes_on_the_results": {"notes": ["By their coarse meshes of k-points, the list's energies can be several meV off.", "Spins are opposed in all of the Co–Fe1 pairs at 3.11 Å and in all of the Fe2–Fe3 pairs at 3.11 Å. The spins form alternating (010) layers, 3.1 Å apart.", "This is the lowest state found from 46 collinear starts. The list's distances and energies, per Fe or Co atom, are from rougher runs with fewer k-points, on the structure relaxed from parallel spins. With the two compared states relaxed and with the full k-points, this state lies 26 meV per Fe or Co atom below parallel spins. The list leaves out further states, from +19.8 up."]}}